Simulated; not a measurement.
{"material": "amorphous SiO₂/largely crystalline HfO₂ with an oxide layer of 75% Li and 25% Ca", "family": "dipole layers between amorphous silica and largely crystalline hafnia", "design": {"dopant": "Li", "codopant": "Ca", "share": 25}, "added_cations_1e14_per_cm2": {"Ca": 1.81, "Li": 5.44}, "method": "Learned potentials made this structure. NEP89 quenched the two films, and PET-MAD relaxed them, and then, with every mass set to 25 u, melted the middle of the stack at 5000 K, held it at 3200 K for 4.5 ps, cooled it to 1400 K in 9 ps and then to 100 K, and relaxed it. r²SCAN at 500 eV (PAW, Γ point, dipole correction) then relaxed it for up to 12 steps, towards 0.12 eV/Å. Atoms tagged 0 stayed where the potentials put them, and those tagged 2 moved as one body. The undoped stacks' and crystalline oxides' values were calculated beforehand in the DFT code, with the same PAW files. A threshold shift is the vacuum step of a blank, which is the same stack with a layer of HfO₂, less this stack's.", "check_against_measurements": "This method missed its check: for six elements, differences between mean shifts were 0.32 V off, where 0.25 was allowed and predicting no change gives 0.44. That supports a large change's direction, and not its size. The other quantities are unchecked. No measured shift was compared for Ca. No measured shift was compared for Li.", "limits": "There is no silicon channel, gate metal or fixed charge, and the layer was put at the interface by hand. The potentials have no explicit long-range electrostatics. PET-MAD's energies favour large dipoles more than r²SCAN's do, so it probably exaggerates differences between layers. The slab's free faces can set its gap. The melt's height is fixed by an assumed volume for each oxide, which the added thickness mostly repeats.", "note": "This is one small glass. Its step scatters from glass to glass by 0.6 to 1.2 V, depending on the layer, so only the mean of many is a prediction. A state's shares are as the DFT code divides it among the atoms, and another division would give other shares.", "zero_of_the_shifts": "The blank only adds HfO₂ to HfO₂, which should shift nothing, yet its vacuum step lies 0.26 ± 0.05 V from that of the stack with no layer, for an unknown cause. So the zero of these shifts is unsure by about that much, and those from the blank were mostly more negative than the measured ones.", "threshold_shift_of_all_cells_V": {"mean": -0.872, "standard_error": 0.086, "cells": 127, "mean_from_the_stack_with_no_layer": -0.613}, "r2SCAN": {"vacuum_step_hafnia_less_silica_eV": -0.399, "slab_gap_eV": 4.322, "highest_filled_state_shares": {"Si": 0.0, "O": 0.95, "Hf": 0.04, "Li": 0.0, "Ca": 0.0}, "lowest_empty_state_shares": {"Si": 0.0, "O": 0.39, "Hf": 0.61, "Li": 0.0, "Ca": 0.0}, "threshold_shift_V": -1.295, "largest_force_left_eV_per_angstrom": 1.312, "dopants": {"Ca": {"effective_coordination_number": 4.19, "oxygen_bond_angstrom": 2.345, "share_of_its_oxygens_on_Si": 0.33, "share_of_its_oxygens_on_Hf": 0.89}, "Li": {"effective_coordination_number": 2.63, "oxygen_bond_angstrom": 1.934, "share_of_its_oxygens_on_Si": 0.92, "share_of_its_oxygens_on_Hf": 0.54}}, "Si_O_Si_bridges": 40, "oxygens_on_one_Si": 16, "O_O_bonds": 0}, "structure_from_the_learned_potentials": {"cell_angstrom": [10.5, 10.5, 28.0], "elements": "Si O O O O O Si O O O O O Si Si O Si O O O Si O O O Si O Si Si Si O O Si Si O Si Si Si O O O Si Si O Si O O Si O O O O O Si O Si O O O O Si O Si O Si O O O O O O O O O O O O O O O Hf Hf O O O O O Hf Hf Hf Hf O O O O O O O Hf O Hf Hf O Hf O Hf Hf O O O O O Hf O O O O O O Hf O O O Hf O O Hf Hf O Hf O O Hf O Hf Hf O Hf O O O O O O Hf Hf Li O O Li O Ca Li O Li O Li Li Ca", "tags": "1101111100111111100001001000011101100010000010000010101010100010111001111112221212212121112122112122222122211121121221121211111222122122111222111111111111111", "positions_angstrom": [[9.577, 9.072, 13.112], [10.26, 5.015, 10.46], [5.498, 1.942, 7.99], [5.784, 7.952, 12.106], [7.135, 4.215, 16.358], [3.726, 7.761, 10.26], [2.59, 6.807, 9.635], [0.335, 1.992, 13.044], [8.62, 5.064, 6.891], [3.021, 6.167, 8.197], [0.89, 5.074, 12.839], [7.935, 3.643, 11.208], [5.004, 8.595, 10.843], [8.395, 3.633, 15.505], [4.518, 7.144, 14.272], [8.459, 6.215, 13.663], [8.55, 6.071, 12.054], [2.45, 4.68, 5.988], [6.457, 4.384, 8.219], [3.416, 8.642, 6.452], [3.221, 0.674, 7.63], [8.152, 5.846, 9.484], [1.993, 8.897, 7.248], [6.089, 3.212, 7.168], [6.37, 9.082, 14.574], [8.752, 9.887, 7.513], [2.376, 6.126, 6.682], [6.188, 8.374, 8.002], [5.011, 3.895, 6.165], [3.999, 1.696, 10.104], [1.122, 4.727, 11.325], [3.662, 0.933, 11.508], [9.232, 0.253, 6.213], [8.642, 4.987, 10.809], [2.281, 5.629, 16.075], [0.744, 7.982, 7.774], [3.233, 3.182, 7.983], [9.786, 8.64, 7.685], [1.136, 7.588, 9.327], [7.53, 5.58, 8.007], [8.826, 3.444, 6.792], [0.48, 1.343, 7.831], [0.002, 1.269, 6.271], [3.533, 9.895, 5.421], [2.298, 5.698, 10.738], [3.462, 3.5, 6.384], [7.404, 2.807, 6.32], [4.726, 8.61, 7.385], [8.807, 0.345, 8.832], [3.287, 2.171, 5.477], [6.883, 6.48, 14.068], [3.953, 1.818, 8.532], [2.058, 0.68, 11.513], [2.821, 0.724, 6.024], [1.604, 3.212, 11.005], [9.991, 2.781, 5.864], [4.163, 1.805, 12.762], [9.069, 2.975, 8.334], [5.894, 7.813, 13.737], [6.768, 6.92, 7.584], [9.789, 1.638, 8.891], [0.836, 6.633, 6.844], [0.916, 1.857, 11.592], [7.237, 9.408, 7.339], [4.471, 10.027, 11.363], [10.238, 1.516, 10.44], [9.705, 8.82, 11.552], [3.229, 7.18, 5.77], [1.272, 0.677, 5.51], [9.164, 7.234, 16.833], [8.904, 4.815, 14.418], [6.077, 8.658, 9.604], [3.538, 5.314, 18.99], [1.532, 4.685, 17.178], [8.15, 2.286, 14.642], [9.955, 5.284, 22.53], [1.898, 5.29, 22.569], [7.466, 3.542, 20.761], [5.183, 5.452, 15.409], [0.75, 0.034, 22.15], [5.741, 1.282, 14.949], [9.992, 3.533, 20.572], [1.899, 8.783, 22.569], [9.458, 10.157, 16.085], [4.699, 5.296, 22.511], [5.844, 0.043, 18.518], [3.33, 8.788, 21.034], [7.901, 3.558, 18.273], [4.621, 6.988, 18.407], [7.358, 0.099, 17.223], [4.701, 1.795, 22.512], [0.52, 8.851, 17.893], [9.992, 7.036, 20.573], [4.74, 7.04, 20.552], [6.199, 2.252, 18.524], [8.747, 1.774, 18.924], [8.583, 5.291, 21.057], [6.052, 6.789, 16.796], [8.582, 1.791, 21.056], [0.75, 7.036, 22.151], [7.468, 7.043, 20.761], [5.99, 0.044, 22.144], [4.699, 8.793, 22.508], [9.423, 10.448, 18.112], [0.751, 3.535, 22.151], [2.212, 0.036, 20.751], [4.739, 3.539, 20.556], [3.243, 8.49, 18.874], [9.234, 7.618, 14.006], [4.483, 3.746, 16.506], [5.992, 3.542, 22.144], [1.194, 6.688, 15.535], [2.424, 2.011, 15.682], [7.139, 5.293, 22.574], [2.116, 9.285, 15.956], [2.214, 3.539, 20.754], [9.955, 8.792, 22.528], [0.152, 8.441, 15.809], [4.268, 0.042, 17.465], [1.901, 1.785, 22.569], [5.454, 3.992, 14.034], [5.992, 7.043, 22.141], [8.723, 5.389, 18.877], [8.58, 8.79, 18.958], [7.478, 0.221, 15.15], [1.736, 2.649, 17.373], [3.525, 6.537, 16.686], [3.331, 1.788, 21.037], [7.142, 1.795, 22.579], [7.464, 0.045, 20.762], [4.776, 3.688, 18.481], [7.139, 8.794, 22.575], [3.33, 5.29, 21.036], [2.325, 9.93, 17.75], [2.211, 7.038, 20.749], [8.582, 8.794, 21.055], [6.04, 8.49, 18.676], [0.843, 0.947, 17.916], [6.193, 5.143, 18.689], [4.738, 0.041, 20.555], [9.959, 1.785, 22.525], [9.99, 0.032, 20.57], [7.665, 7.087, 18.076], [4.258, 2.51, 14.77], [2.231, 6.051, 13.571], [8.462, 10.224, 13.399], [9.392, 3.329, 16.766], [0.886, 0.709, 14.332], [0.428, 9.378, 13.952], [6.765, 2.672, 12.78], [10.052, 7.301, 10.654], [3.164, 2.29, 18.694], [0.026, 3.712, 13.682], [3.056, 4.908, 14.844], [9.094, 10.349, 10.817], [3.557, 8.222, 15.475], [0.331, 6.544, 18.5]]}, "structure_after_r2SCAN": {"cell_angstrom": [10.5, 10.5, 28.0], "elements": "Si O O O O O Si O O O O O Si Si O Si O O O Si O O O Si O Si Si Si O O Si Si O Si Si Si O O O Si Si O Si O O Si O O O O O Si O Si O O O O Si O Si O Si O O O O O O O O O O O O O O O Hf Hf O O O O O Hf Hf Hf Hf O O O O O O O Hf O Hf Hf O Hf O Hf Hf O O O O O Hf O O O O O O Hf O O O Hf O O Hf Hf O Hf O O Hf O Hf Hf O Hf O O O O O O Hf Hf Li O O Li O Ca Li O Li O Li Li Ca", "tags": "1101111100111111100001001000011101100010000010000010101010100010111001111112221212212121112122112122222122211121121221121211111222122122111222111111111111111", "positions_angstrom": [[9.486, 8.935, 12.95], [10.227, 4.869, 10.457], [5.498, 1.942, 7.99], [5.775, 7.894, 12.024], [7.606, 3.726, 16.384], [3.691, 7.709, 10.258], [2.544, 6.754, 9.646], [0.518, 1.758, 13.006], [8.62, 5.064, 6.891], [3.021, 6.167, 8.197], [0.881, 4.802, 12.85], [7.778, 3.598, 11.018], [4.971, 8.552, 10.799], [8.691, 3.352, 15.214], [4.375, 7.148, 14.112], [8.33, 6.112, 13.558], [8.452, 6.0, 11.953], [2.45, 4.68, 5.988], [6.457, 4.384, 8.219], [3.416, 8.642, 6.452], [3.221, 0.674, 7.63], [8.216, 5.859, 9.444], [1.993, 8.897, 7.248], [6.089, 3.212, 7.168], [6.313, 9.0, 14.498], [8.752, 9.887, 7.513], [2.376, 6.126, 6.682], [6.188, 8.374, 8.002], [5.011, 3.895, 6.165], [4.071, 1.676, 10.096], [1.091, 4.582, 11.31], [3.609, 0.852, 11.419], [9.232, 0.253, 6.213], [8.612, 4.901, 10.748], [2.208, 5.606, 15.921], [0.744, 7.982, 7.774], [3.233, 3.182, 7.983], [9.786, 8.64, 7.685], [1.114, 7.554, 9.317], [7.53, 5.58, 8.007], [8.826, 3.444, 6.792], [0.48, 1.343, 7.831], [0.002, 1.269, 6.271], [3.533, 9.895, 5.421], [2.22, 5.651, 10.752], [3.462, 3.5, 6.384], [7.404, 2.807, 6.32], [4.726, 8.61, 7.385], [8.807, 0.345, 8.832], [3.287, 2.171, 5.477], [6.747, 6.407, 13.958], [3.953, 1.818, 8.532], [2.033, 0.536, 11.221], [2.821, 0.724, 6.024], [1.627, 3.099, 10.917], [9.991, 2.781, 5.864], [3.944, 1.715, 12.714], [9.069, 2.975, 8.334], [5.799, 7.77, 13.645], [6.768, 6.92, 7.584], [9.789, 1.638, 8.891], [0.836, 6.633, 6.844], [0.946, 1.733, 11.505], [7.237, 9.408, 7.339], [4.463, 9.98, 11.337], [10.179, 1.512, 10.445], [9.615, 8.72, 11.387], [3.229, 7.18, 5.77], [1.272, 0.677, 5.51], [9.155, 7.095, 16.679], [8.746, 4.718, 14.246], [6.062, 8.65, 9.59], [3.335, 5.235, 18.83], [1.471, 4.726, 17.051], [8.154, 2.081, 14.375], [9.764, 5.174, 22.364], [1.706, 5.18, 22.403], [7.275, 3.432, 20.595], [5.036, 5.436, 15.182], [0.558, -0.076, 21.984], [5.702, 1.207, 14.752], [9.801, 3.424, 20.407], [1.708, 8.674, 22.403], [9.305, 10.01, 15.939], [4.508, 5.186, 22.345], [5.681, -0.085, 18.344], [3.139, 8.679, 20.869], [7.425, 3.461, 18.296], [4.528, 6.868, 18.258], [7.226, 0.054, 17.076], [4.51, 1.685, 22.347], [0.463, 8.745, 17.738], [9.8, 6.926, 20.407], [4.549, 6.931, 20.387], [5.848, 2.074, 18.476], [8.541, 1.73, 18.72], [8.392, 5.182, 20.891], [6.045, 6.492, 16.66], [8.391, 1.682, 20.891], [0.559, 6.927, 21.986], [7.277, 6.934, 20.596], [5.8, -0.066, 21.979], [4.508, 8.683, 22.343], [9.252, 10.386, 17.963], [0.56, 3.426, 21.986], [2.021, -0.074, 20.585], [4.548, 3.429, 20.39], [3.125, 8.401, 18.695], [9.111, 7.518, 13.878], [4.602, 3.701, 16.327], [5.801, 3.433, 21.978], [1.279, 6.744, 15.262], [2.314, 2.061, 15.463], [6.948, 5.184, 22.408], [1.95, 9.432, 15.783], [2.023, 3.429, 20.588], [9.764, 8.682, 22.363], [0.052, 8.387, 15.672], [4.152, -0.052, 17.239], [1.71, 1.675, 22.403], [5.389, 3.928, 13.871], [5.801, 6.934, 21.976], [8.508, 5.263, 18.728], [8.464, 8.69, 18.785], [7.423, 0.146, 14.984], [1.294, 2.609, 16.998], [3.476, 6.477, 16.522], [3.14, 1.678, 20.871], [6.951, 1.685, 22.413], [7.273, -0.065, 20.597], [4.342, 3.494, 18.298], [6.948, 8.685, 22.409], [3.139, 5.181, 20.871], [2.202, 9.945, 17.629], [2.02, 6.929, 20.584], [8.391, 8.684, 20.89], [5.944, 8.348, 18.455], [0.621, 0.843, 17.703], [5.937, 4.842, 18.563], [4.548, -0.068, 20.39], [9.768, 1.676, 22.36], [9.799, -0.078, 20.404], [7.635, 6.974, 17.88], [4.23, 2.44, 14.653], [2.125, 5.971, 13.428], [8.362, 10.088, 13.2], [10.191, 3.0, 15.809], [1.104, 0.434, 14.24], [0.338, 9.237, 13.784], [6.731, 2.609, 12.658], [9.84, 7.204, 10.465], [2.823, 2.147, 18.461], [0.762, 3.295, 13.942], [2.974, 4.821, 14.72], [8.952, 10.352, 10.877], [3.09, 8.08, 15.178], [0.362, 6.539, 18.443]]}, "run_times": ["melt and quench of 2 cells with the learned potential PET-MAD, 64 runs (157 atoms): 1,968 to 5,883 s each on 4 vCPUs (AMD EPYC, Intel Xeon).", "r²SCAN relaxation, 127 runs (157 atoms): 94 to 970 s each on 16 vCPUs (AMD EPYC, Intel Xeon).", "HSE06 single point, 4 runs (157 atoms): 369 to 795 s each on 16 vCPUs (AMD EPYC, Intel Xeon)."]}